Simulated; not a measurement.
{"formula": "CaSc2Pt2", "space_group": "I4/mmm", "property": "plasma frequency and Fermi velocity", "method": {"name": "r²SCAN", "program": "The DFT code and BoltzTraP2 26.3.1", "known_error": "In our tests on 28 metals, its plasma frequencies missed the measured ones by 13% in the median and were mostly too high, most of all in the magnets Fe and FeSn, at 1.7 and 2.6 times the measured."}, "notes": ["BoltzTraP2 interpolated the bands from 444 irreducible k-points. The sums over the Fermi surface are at 300 K, without spin–orbit coupling. The plasma frequency is Drude's, unscreened. All electrons are taken to have one mean free path λ, which isn't calculated. Correlations that make electrons heavier are left out."], "structure": {"cell": {"a": 4.412, "c": 11.51}, "sites": [["Ca", "2a", 0, 0, 0], ["Sc", "4d", 0, 0.5, 0.25], ["Pt", "4e", 0, 0, 0.3849]], "relaxed_in": "r²SCAN", "starting_structure": "a calculated one from the Open Quantum Materials Database"}, "values": {"plasma_frequency_eV": 3.42, "rms_fermi_velocity_1e5_m_per_s": 3.87, "resistivity_times_mean_free_path_1e-16_ohm_m2": 18.1, "lowest_plasma_frequency_eV": 3.2, "highest_plasma_frequency_eV": 3.81, "resistivity_times_mean_free_path_along_best_axis_1e-16_ohm_m2": 15.6, "resistivity_times_mean_free_path_along_worst_axis_1e-16_ohm_m2": 19.6}, "ground_state": {"method": "r²SCAN", "program": "dft", "energy_above_hull_meV_per_atom": 14, "magnetic_order": "none"}, "notes_on_the_results": {"notes": ["The plasma frequency is 3.20 eV in the ab plane and 3.81 along c, with a root mean square of 3.42. On their own k-mesh, these sums have 0.67 states per eV and atom at the Fermi level.", "The resistivity times λ is 19.6 × 10⁻¹⁶ Ω m² in the ab plane and 15.6 along c, with a harmonic mean of 18.1."]}, "run_times": {"this_property": ["r²SCAN single point with band energies, 4 runs (5 atoms, 400 k-points): from 11 s (bands at 87 k-points) to 30 s (bands at 320 k-points) on 4 vCPUs (AMD EPYC), summing to 81 s.", "r²SCAN single point with band energies (5 atoms, 400 k-points, bands at 444 k-points): 7 s on 16 vCPUs (AMD EPYC).", "BoltzTraP2, band interpolation and Boltzmann transport, 3 runs (5 atoms, 3 bands): from 5 s (87 irreducible k-points) to 6 s (444 irreducible k-points) on 4 vCPUs (AMD EPYC), summing to 16 s.", "Together these used 8.3 vCPU-minutes."]}}